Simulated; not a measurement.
{"formula": "AgO", "space_group": "I4_1/a", "property": "electronic permittivity and Born charges", "method": {"name": "HSE06 perturbation theory, with the ions held, on the structure from r²SCAN", "program": "dft", "known_error": "In our tests of HSE06 on 19 crystals without moments, the electronic permittivity was typically 2% from the measured one, and at worst 35% too low."}, "notes": ["The indices and the reflectance, at normal incidence, hold well below the gap and above the vibrations, and the polarisability is by Clausius and Mossotti's relation. A single permittivity is a mean over directions, and the single index and the reflectance follow from the mean electronic permittivity. The principal indices are listed lowest first, and the birefringence is their spread.", "Tensors have x along a and y in the plane of a and b, and a Born tensor is that of the atom at its site's listed position, with a row for each direction of the field. An element's sites are numbered in the structure's order.", "The structure's stability wasn't tested in HSE06."], "caution": "Some of these results are doubtful; see the notes after them.", "values": {"electronic_permittivity": 11.0, "refractive_index": 3.31, "principal_refractive_indices": [3.041, 3.041, 3.8], "birefringence": 0.759, "reflectance_below_the_gap": 0.288, "electronic_polarisability_Å3_per_formula_unit": 4.93, "electronic_permittivity_tensor": [[9.25, 0, 0], [0, 9.25, 0], [0, 0, 14.4]], "born_charges_e": [{"site": "Ag1", "mean": 2.53, "tensor": [[2.84, -1.02, 0.71], [-0.82, 1.76, 1.06], [-0.8, 1.29, 2.98]]}, {"site": "Ag2", "mean": 1.22, "tensor": [[1.51, 0.3, -0.28], [0.16, 0.84, -0.35], [0.04, -0.15, 1.31]]}, {"site": "O", "mean": -1.87, "tensor": [[-1.57, -0.82, -0.94], [-0.85, -1.91, -0.69], [-0.67, -0.94, -2.15]]}]}, "structure": {"origin_choice": 2, "cell": {"a": 6.829, "c": 9.225}, "sites": [["Ag", "8c", 0, 0, 0], ["Ag", "8d", 0, 0, 0.5], ["O", "16f", 0.0836, 0.009, 0.2112]], "relaxed_in": "r²SCAN", "starting_structure": "a measured one from the Crystallography Open Database"}, "ground_state": {"method": "r²SCAN", "program": "dft", "energy_above_hull_meV_per_atom": 0, "magnetic_order": "none"}, "notes_on_the_results": {"notes": ["Where the gap without exact exchange is narrow or closed, as it is here, HSE06's electronic permittivity can be far off.", "The remaining notes are on the crystal's structure and ground state.", "In r²SCAN, a gap as narrow as this crystal's is often half the real one, or less."]}, "run_times": {"this_property": ["HSE06 single point (16 atoms, 4×4×4 k-mesh): 30 s on 16 vCPUs (AMD EPYC).", "HSE06 DFPT permittivity and Born charges with their ground state (16 atoms, 4×4×4 k-mesh, further k-points of its own for the field's response): 1.8 min on 32 vCPUs (AMD EPYC).", "Together these used 64 vCPU-minutes."]}}